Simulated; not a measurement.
{"formula": "SrLu2O4", "space_group": "Pnma", "property": "point defect", "of": {"defect": "Cl on O's site", "site": ["O", "4c", 0.4816, 0.25, 0.2832]}, "method": {"name": "r²SCAN supercell at one k-point, searched from several starting structures in PBEsol, relaxed in VASP, given its energies by single points in our DFT code, corrected for its size, and set against HSE06's band edges", "program": "VASP 6.6.1 for the supercells' structures, with our DFT code for their energies, our DFT code for the band edges and the permittivity, and pydefect 0.10.1 for the correction", "known_error": "Twenty donors' levels were 0.15 eV from measured ones on average, but the seven deeper than 0.1 eV were 0.4 off and the worst 1.4; formation energies were 0.5 eV off for Schottky and Frenkel pairs, nearly all in halides, and a like calculation of neutral oxygen vacancies was 0.8 eV off. All those tests but the oxygen vacancies' had VASP's energies for the supercells, and not our DFT code's. The cells weren't relaxed again in our DFT code, which would usually change the energies only slightly."}, "notes": ["The remaining notes are on the crystal's structure and ground state.", "The gap in r²SCAN is typically 20 to 30% too narrow, by our tests."], "caution": "Some of these results are doubtful; see the notes after them.", "values": {"host_band_gap_eV": 5.3, "stable_charges": [1, 0], "further_charges_may_be_stable": true, "transition_levels": [{"charges": "+1/0", "above_valence_band_eV": null, "below_conduction_band_eV": null}], "formation_energy_with_fermi_level_at_valence_band_top_eV": {"+1": -1.82, "0": null}, "formation_energy_with_fermi_level_in_mid_gap_eV": 0.83, "growth_for_these_energies": {"favours_the_defect": "most", "chemical_potentials_from_elements_at_0_K_eV": {"Cl": -4.34, "O": -6.13}, "in_equilibrium_with": ["elemental Sr", "solid Lu₂O₃ from the Materials Project", "solid Sr₄OCl₆ from the Materials Project"]}, "unpaired_electrons": {"+1": 0, "0": 1}}, "structure": {"cell": {"a": 9.965, "b": 3.331, "c": 11.73}, "sites": [["Sr", "4c", 0.2462, 0.25, 0.1508], ["Lu", "4c", 0.0739, 0.25, 0.3883], ["Lu", "4c", 0.0786, 0.25, 0.8912], ["O", "4c", 0.0757, 0.25, 0.5762], ["O", "4c", 0.2902, 0.25, 0.8306], ["O", "4c", 0.3776, 0.25, 0.521], ["O", "4c", 0.4816, 0.25, 0.2832]], "relaxed_in": "r²SCAN", "starting_structure": "a calculated one from the Open Quantum Materials Database"}, "ground_state": {"method": "r²SCAN", "program": "our DFT code", "energy_above_hull_meV_per_atom": 0, "magnetic_order": "none"}, "notes_on_the_results": {"notes": ["Charges from +1 to −1 were calculated, in a supercell of 84 atoms whose images lie 10.0 Å apart. There, at one mean-value k-point, away from Γ, VASP relaxed twelve defect structures with PBEsol, and then, with r²SCAN, the best at each charge that the defect held. A relaxation stops, often at its first step in the second functional, once it is predicted to gain under 4 meV more in the first or 8 meV in the second, and that gain is counted. One that runs out of steps may have up to 50 meV left. The size correction (after Kumagai and Oba) uses a static permittivity of 15.9 to 17.7 by axis. Of three sites it is on the one that is lowest at a charge of +1, by 0.14 and 0.16 eV in PBEsol. Its other charges were started only there, and on another site its levels may differ. Of the four sites that O has, only three were calculated.", "Aligned by the mean electrostatic potential, HSE06's valence-band top lies 0.94 eV below r²SCAN's, and its conduction-band bottom 0.30 eV above r²SCAN's, whose gap is 4.06 eV with the supercell's settings. Unless it is said below, a deep level stays put while those edges move, so its depth changes by that edge's shift.", "The formation energies and levels are from single points in our DFT code with r²SCAN, at the same k-point, on the structures that VASP relaxed: the perfect cell's and the defect's at a charge of +1, and also as the trapped electron distorts it. The elements' energies are our DFT code's too, as the chemical potentials are. The structures, the spins, the orbitals that decide which states count and the relaxation that follows a capture are VASP's. So are r²SCAN's own gap and band edges above.", "It isn't known whether the defect can turn negative.", "At a charge of +1, it has 3 Lu at 2.51 to 2.54 Å, 2 Sr at 2.85 Å and 2 O at 2.93 Å, where O had 3 Lu at 2.18 to 2.21 Å, 2 Sr at 2.75 to 2.81 Å and 2 O at 3.00 Å. At a charge of 0 the defect has the localised electron. It is shared by two Lu, which close from 3.35 to 3.20 Å and hold 30% and 15% of its orbital.", "The following capture's numbers are only for information, and aren't settled, since the energy of one of its two charges isn't. At a charge of 0 the defect can capture a hole from the valence-band top, which frees 5.05 eV. The atoms then move, by 3.1 amu^½ Å in mass-weighted distance, and give 1.02 eV to phonons, so the emission peaks at 4.03 eV. Of that relaxation, 0.31 eV is the correction for the cell's size, mostly for the ions' polarisation beyond it. The motion and its forces are only those within the cell. By the forces that set off that motion, the phonons' mean energy is 49 meV, and so the Huang–Rhys factor is 21. That makes the band 0.53 eV wide at half its height in the cold, and 0.61 eV at 300 K. The two states' parabolas cross 4.0 eV up, which is the classical barrier to capture without light. Any error in HSE06's gap passes into these energies.", "At a charge of −1 the extra electrons spread widely from each of the search's usual starting structures that settled in PBEsol, whose conduction band lies too low. So four distorted starting structures were relaxed again at a k-point where that band lies 0.85 eV higher. None gave a settled structure with those electrons localised in the gap. A DX centre isn't ruled out.", "At a charge of 0 the electron is loosely trapped. In our tests such ones came out up to 1.1 eV deeper than in HSE06, so that charge's energy and levels aren't settled.", "These numbers aren't settled, and are only for information. With the Fermi level at the valence-band top, the formation energy came out at 3.23 eV at a charge of 0. A localised carrier's energy is from an orbital of the distorted cell without it, and moves with its band edge from r²SCAN to HSE06. Counted from the valence-band top, the runs put the level (+1/0) at 5.05 eV.", "Cl₂ and O₂ are taken as no richer than at 1000 K and 1 bar, and all else is at 0 K. With the Fermi level less than 1.82 eV above the valence-band top its energy is below zero, so it would form until it had pushed the Fermi level back. The supercell's shape and volume were held, and the strain around this Cl reaches its images, so the formation energies may be too high or too low.", "Only the nearest neighbours are listed, so longer bonds may be left out. HSE06 often makes so wide a gap too narrow, by a few tenths of an eV or, in the widest, by over 2 eV, so levels may lie further from one edge or both than is given, and one just inside the true gap may be missed. The edges' error also passes into the formation energies of charged states, and of those with a shallow or localised carrier.", "The remaining notes are on the crystal's structure and ground state.", "Learned potentials relaxed some other structures of this formula and put them higher, and DFT didn't calculate them, so one may still be lower."]}, "run_times": {"this_property": ["Our DFT code, r²SCAN single point (28 atoms, 24 k-points): 17 s on 4 vCPUs (AMD EPYC).", "Our DFT code, HSE06 single point (28 atoms, 12 k-points): 86 s on 16 vCPUs (AMD EPYC).", "Our DFT code, r²SCAN single point with band energies (28 atoms, 48 k-points, bands at 4 k-points): 30 s on 4 vCPUs (AMD EPYC).", "Our DFT code, r²SCAN DFPT Γ-point phonons, permittivity and Born charges with their ground state (28 atoms, 24 k-points, further k-points of its own for the field's response): 2.2 min on 16 vCPUs (AMD EPYC).", "pydefect, finite-size charge corrections, 16 runs: 2 to 5 s each on 4 vCPUs, summing to 44 s.", "Our DFT code, r²SCAN single point, 3 runs (84 atoms, 1 k-point): from 44 s to 49 s (charged cell) on 4 vCPUs (Intel Xeon), summing to 2.3 min.", "Our DFT code, r²SCAN single point with band energies (28 atoms, 48 k-points, bands at 13 k-points): 48 s on 4 vCPUs (Intel Xeon).", "Its runs, timed or not, include those on the perfect crystal, and any on an element, but not those behind its hull of competing phases."]}}